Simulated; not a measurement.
{"formula": "YGeS3", "space_group": "P2_1/c", "property": "Bader charges", "method": {"name": "r²SCAN, with Bader's analysis of the density", "program": "our DFT code", "known_error": "In our tests on over 100 crystals, our DFT code's and VASP's mean charges of an element differed by 0.01 e in the median, and by about 0.3 e at most, in perchlorates, where our DFT code's match a calculation with all the electrons."}, "notes": ["A Bader charge is not an oxidation state: in a salt it's usually smaller, and in an alloy it also counts how the atoms share the space.", "Our own script averages the atoms' charges, and gives any maximum of the density on a bond between two like atoms of a non-metal or metalloid to those atoms.", "The remaining notes are on the crystal's structure and ground state.", "The gap in r²SCAN is typically 20 to 30% too narrow, by our tests."], "values": {"mean_charges_e": {"Y": 2.07, "Ge": 1.05, "S": -1.04}, "mean_basin_volumes_Å3": {"Y": 15.3, "Ge": 13.3, "S": 27.7}}, "structure": {"cell": {"a": 6.556, "b": 7.114, "c": 11.423, "beta": 123.08}, "sites": [["Y", "4e", 0.2056, 0.1228, 0.2579], ["Ge", "4e", 0.1508, 0.6104, 0.0683], ["S", "4e", 0.0752, 0.1682, 0.9188], ["S", "4e", 0.277, 0.6977, 0.9326], ["S", "4e", 0.4275, 0.03, 0.7632]], "relaxed_in": "r²SCAN", "starting_structure": "a calculated one from the Alexandria database"}, "ground_state": {"method": "r²SCAN", "program": "our DFT code", "energy_above_hull_meV_per_atom": 65, "magnetic_order": "none"}, "run_times": {"this_property": ["Our DFT code, r²SCAN single point with Bader charges (20 atoms, 96 k-points): 13 s on 16 vCPUs (AMD EPYC)."]}}